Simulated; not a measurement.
{"formula": "HfAu5", "space_group": "C2/m", "property": "relaxed structure and formation energy", "method": {"name": "r²SCAN", "program": "our DFT code", "known_error": "On alloys and other crystals with few anions or none in our tests, it missed measured formation enthalpies by 0.05 eV per atom and volumes by 1.5% on average. Its competing phases and elements may have used any of our builds. Put on one zero, their energies agreed within 0.13 meV per atom in nine of ten, but about one magnetic run in fifty ended in another state."}, "notes": ["A learned potential took the relaxation's first steps, and DFT finished it. No distortion of lower symmetry was looked for, except any that an order of spins or orbitals brings, so the crystal may be unstable against one.", "The values with spin–orbit coupling rest on a further run, with no atom moved. All the others leave it out. In our tests on six compounds, our DFT code and VASP differed by 0.01 eV per atom on average in the coupling's effect on the formation energy.", "The hull is built from a list of measured and predicted phases of these elements, in the same method. Most of those were relaxed by a learned potential and then loosely by DFT, which in a few left the potential's cell as it was.", "In our tests the cohesive energies of 22 transition metals missed by 0.4 eV per atom on average, and a compound carries its elements' errors in proportion.", "The states at the Fermi level are averaged over about 0.1 eV.", "A label such as Au1 counts that element's sites, in the structure's order.", "The formation energy is relative to hcp Hf and fcc Au.", "Our list of phases has no other structure of this formula, so none was compared."], "values": {"formation_energy_eV_per_atom": -0.298, "energy_above_hull_meV_per_atom": 64, "cohesive_energy_eV_per_atom": 4.21, "band_gap_eV": 0.0, "states_at_fermi_level_per_eV_per_atom": 0.41, "unenhanced_sommerfeld_coefficient_mJ_per_K2_per_mol_of_atoms": 0.97, "density_g_per_cm3": 17.84, "volume_Å3_per_atom": 18.05, "magnetic_order": "none", "formation_energy_with_spin_orbit_eV_per_atom": -0.311, "band_gap_with_spin_orbit_eV": 0.0, "states_at_fermi_level_with_spin_orbit_per_eV_per_atom": 0.43, "dimensions_of_bonding": 3, "is_polar": false, "nearest_neighbours_Å": {"Au–Au": 2.84, "Hf–Au": 2.88}, "neighbours": {"Hf": "12 Au at 2.88 to 3.12 Å [cuboctahedron]", "Au1": "10 Au (4 at 2.84, 4 at 2.97 and 2 at 3.05 Å) and 2 Hf at 3.12 Å [cuboctahedron]", "Au2": "3 Hf (2 at 2.88 and 1 at 2.92 Å) and 9 Au at 2.89 to 3.15 Å [cuboctahedron]", "Au3": "10 Au at 2.84 to 3.15 Å and 2 Hf at 2.89 Å [cuboctahedron]"}, "shortest_distances_of_other_pairs_Å": {"Hf–Hf": 3.92}, "lowest_mixture_of_other_formulas": [{"formula": "HfAu4", "space_group": "Pnma", "share_of_atoms": 0.833, "formation_energy_eV_per_atom": -0.433, "structure_is_by_analogy": true}, {"formula": "Au", "share_of_atoms": 0.167}], "energy_above_that_mixture_meV_per_atom": 64}, "structure": {"cell": {"a": 9.264, "b": 3.925, "c": 6.234, "beta": 107.13}, "sites": [["Hf", "2a", 0, 0, 0], ["Au", "2c", 0, 0, 0.5], ["Au", "4i", 0.3296, 0, 0.1627], ["Au", "4i", 0.3438, 0, 0.6743]], "relaxed_in": "r²SCAN", "before_relaxation": {"source": "a calculated one from the Alexandria database", "space_group": "C2/m", "cell": {"a": 9.365, "b": 3.957, "c": 6.302, "beta": 107.88}, "sites": [["Hf", "2a", 0, 0, 0], ["Au", "2c", 0, 0, 0.5], ["Au", "4i", 0.331, 0, 0.1614], ["Au", "4i", 0.3419, 0, 0.6749]]}}, "notes_on_the_results": {"notes": ["The relaxed crystal is itself among the listed phases, one from Alexandria.", "No lower state came from starting with parallel or opposed spins."]}, "run_times": {"relaxation_and_ground_state": ["The learned potential PET-MAD, first guess at the structure, which DFT may not use (6 atoms): 10 s on 4 vCPUs (Intel Xeon).", "Our DFT code, r²SCAN single point, 10 runs: from 6 s (6 atoms, 288 k-points, light settings) to 3.5 min (12 atoms, 144 k-points, spin-polarised, light settings) on 4 vCPUs, summing to 7.0 min.", "Our DFT code, r²SCAN relaxation (6 atoms, 400 k-points, 6 steps): 31 s on 4 vCPUs (AMD EPYC).", "Our DFT code, r²SCAN relaxation (6 atoms, 972 k-points, 6 steps): 16 s on 16 vCPUs (AMD EPYC).", "Our DFT code, r²SCAN single point with band energies (6 atoms, 480 k-points, bands at 546 k-points): 21 s on 4 vCPUs (Intel Xeon 6975P-C).", "Our DFT code, r²SCAN single point with density of states (6 atoms, 192 k-points, 1,536-point k-mesh for the density of states): 16 s on 4 vCPUs (Intel Xeon 6975P-C).", "Our DFT code, r²SCAN+SOC single point with density of states (6 atoms, 192 k-points, 1,536-point k-mesh for the density of states): 4 s on one H100 GPU.", "Together these used 37 vCPU-minutes and 4 s of an H100."]}}